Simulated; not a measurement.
{"formula": "YZr2Fe", "space_group": "Immm", "property": "orbital make-up of the electronic states", "method": {"name": "r²SCAN, with Löwdin's projections of the states", "program": "our DFT code", "known_error": "In our tests on 61 crystals, our DFT code and VASP agreed within 0.05 eV on a centre and 1 point on a share nine times in ten, but another choice of orbitals often changes a share by 10 to 60% of itself, and typically moves a centre by 0.1 eV, or by 0.3 for an early metal's d and 0.7 for a metal's p."}, "notes": ["Our DFT code projects the states on free atoms' orbitals, made orthogonal by Löwdin's method, and our own script averages over energy, so counts and shares are approximate.", "A shell's centre is the mean energy of the middle 80% of its filled states, over all its element's atoms, and its marks are the means around their 10% and 90% points. Its count includes its share of the bonds, so a formally empty shell has one too.", "Energies are from the Fermi level, and states are counted down to −12 eV, or −17 for Y 4d and Zr 4d. A shell may have gaps between its marks, so its centre is a mean and needn't be a level. Weight in a distant band can pull a mark far out, and the centre too.", "Densities of states are of both spins, and are converged to about 5%, except beside narrow peaks and in dips. Those at the Fermi level are averaged over about 0.1 eV, so beside a steep edge they take in its tail.", "The rest of the states lies in shells that aren't named, such as most elements' outer s, or in no orbital, as between the atoms. Most metals' empty p shells aren't projected on, so their neighbours' counts and shares take in part of that weight.", "The d shell of Y is wide enough to take in part of the neighbours' states, so its weight in the filled states and at the Fermi level can be too high.", "The remaining notes are on the crystal's structure and ground state.", "r²SCAN puts the magnetic metals Cr, Fe and Co too low in energy beside many of their compounds, so one that has been made can seem unstable, most of all where that element is among its competing phases.", "r²SCAN can give a metal moments that are too large, or that the real one lacks, and can choose the wrong order."], "structure": {"cell": {"a": 3.348, "b": 5.099, "c": 10.22}, "sites": [["Y", "2a", 0, 0, 0], ["Zr", "4j", 0.5, 0, 0.2973], ["Fe", "2c", 0.5, 0.5, 0]], "relaxed_in": "r²SCAN", "starting_structure": "a calculated one from the Alexandria database"}, "values": {"filled_shells": {"Y 4d": {"electrons_per_atom": 2.2, "centre_eV": -1.56, "lower_mark_eV": -3.1, "upper_mark_eV": -0.3}, "Zr 4d": {"electrons_per_atom": 3.1, "centre_eV": -1.47, "lower_mark_eV": -2.8, "upper_mark_eV": -0.3}, "Fe 3d": {"electrons_per_atom": 6.9, "centre_eV": -1.7, "lower_mark_eV": -2.8, "upper_mark_eV": -0.5}}, "states_at_the_fermi_level_per_eV_per_atom": 0.76, "mean_states_per_eV_per_atom_in_ranges_from_the_fermi_level": {"−1.5 to 0 eV": 1.29, "−0.3 to 0 eV": 1.0, "0 to 0.3 eV": 0.82, "0 to 1.5 eV": 0.98}, "shares_at_the_fermi_level_percent": {"Zr 4d": 47, "Fe 3d": 23, "Y 4d": 15, "the rest": 15}, "states_at_the_fermi_level_per_eV_per_atom_of_its_element": {"Y 4d": 0.46, "Zr 4d": 0.71, "Fe 3d": 0.7}}, "ground_state": {"method": "r²SCAN", "program": "our DFT code", "energy_above_hull_meV_per_atom": 165, "magnetic_order": "antiferromagnetic"}, "notes_on_the_results": {"notes": ["Within 1.5 eV of the Fermi level the density of states, per eV and atom and averaged over about 0.1 eV, is highest (1.56) at −0.50 eV. It stays above half of that from −2.98 to −0.03 eV, which reaches beyond those 1.5 eV. Within 1.5 eV of the Fermi level it is lowest (0.75) at +0.05 eV."]}, "run_times": {"this_property": ["Our DFT code, r²SCAN single point with density of states (8 atoms, 308 k-points, 1,820-point k-mesh for the density of states, spin-polarised): 42 s on 16 vCPUs (AMD EPYC)."]}}